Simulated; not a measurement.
{"formula": "Mg2CdZn2Te5", "space_group": "I-4m2", "property": "Pockels effect", "method": {"name": "r²SCAN perturbation theory for χ⁽²⁾, the Raman tensors and the Born charges, and r²SCAN+rVV10 finite displacements for the vibrations at Γ, in a clamped cell at 0 K and at low optical frequency", "program": "The DFT code, with our own scripts for combining those by Veithen, Gonze and Ghosez's formula", "known_error": "In our tests on ten bulk crystals with gaps over 1.5 eV in r²SCAN, a main entry was typically 16% from the measured one and 0.6 to 1.3 times it, but three or four times off against films of AlN and GaN, and other entries were rougher."}, "notes": ["r is in Voigt's notation, with x, y and z along a, b and c. Symmetry gives the entries that aren't listed, and all change sign in the inverted crystal.", "Each largest value is over all polarisations of the light and directions of the field. The field's sense, which isn't given, is the one that makes r positive, and its parts' signs follow that.", "A field E changes the refractive index n by −n³rE/2.", "The values leave out spin–orbit coupling.", "The remaining notes are on the crystal's structure and ground state.", "The gap in r²SCAN+rVV10 is typically 20 to 30% too narrow, by our tests.", "With spin–orbit coupling a gap in r²SCAN+rVV10 is usually too narrow, so it needn't be nearer the real one than the gap without."], "values": {"largest_r_pm_per_V": 3.65, "largest_n3r_pm_per_V": 60.1, "largest_n3r_over_the_permittivity_along_the_field_pm_per_V": 6.64, "of_the_largest_r": {"light_polarised": "at θ = 55° from z and φ = 0° from x", "field": "at θ = 53° from z and φ = 0° from x", "electrons_part_pm_per_V": 3.5, "ions_part_pm_per_V": 0.15, "clamped_permittivity_along_the_field": 9.08, "vibrations_that_give_most": [{"frequency_cm-1": 168, "part_pm_per_V": 0.09, "kinetic_energy": "60% on Zn and 40% on Te"}, {"frequency_cm-1": 245, "part_pm_per_V": -0.09, "kinetic_energy": "83% on Mg and 17% on Te"}, {"frequency_cm-1": 280, "part_pm_per_V": 0.07, "kinetic_energy": "86% on Mg and 12% on Te"}]}, "r_pm_per_V": {"r13": 3.22, "r51": 3.13}, "electrons_parts_pm_per_V": {"r13": 2.97, "r51": 3.06}, "ions_parts_pm_per_V": {"r13": 0.25, "r51": 0.07}, "refractive_indices_for_light_polarised": {"across c": 2.557, "along c": 2.517}}, "structure": {"cell": {"a": 4.446, "c": 31.845}, "sites": [["Mg", "4e", 0, 0, 0.1979], ["Cd", "2a", 0, 0, 0], ["Zn", "4e", 0, 0, 0.4005], ["Te", "2c", 0, 0.5, 0.25], ["Te", "4f", 0, 0.5, 0.0538], ["Te", "4f", 0, 0.5, 0.6456]], "relaxed_in": "r²SCAN+rVV10", "starting_structure": "a calculated one, made by putting other elements into a structure from the Materials Project or the Crystallography Open Database and relaxing it with the learned potential PET-OMat"}, "ground_state": {"method": "r²SCAN+rVV10", "program": "dft", "energy_above_hull_meV_per_atom": 15, "magnetic_order": "none"}, "notes_on_the_results": {"notes": ["The electrons' response keeps r²SCAN's own gap, which is about 1.9 eV on its k-mesh, though a mesh can miss the band edges. The cell is clamped, as above its acoustic resonances, so the part that a piezoelectric strain adds is left out.", "The product n³r is largest for about the same light and field as r.", "The ratio of n³r to the clamped permittivity along the field is largest for about the same light and field as r."]}, "run_times": {"this_property": ["r²SCAN DFPT Raman tensors and χ⁽²⁾ with their ground state (10 atoms, 25 k-points, 200-point k-mesh for the density and further k-points of its own for the field's response): 4.0 min on 16 vCPUs (AMD EPYC).", "r²SCAN+rVV10 finite-difference Γ-point phonons with their ground state (10 atoms, 49 k-points): 2.9 min on 4 vCPUs (Intel Xeon 6975P-C).", "r²SCAN DFPT permittivity and Born charges with their ground state (10 atoms, 49 k-points, 200-point k-mesh for the density and further k-points of its own for the field's response): 44 s on 16 vCPUs (AMD EPYC).", "Together these used 88 vCPU-minutes."]}}